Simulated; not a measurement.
{"formula": "Hg6Si2O7", "space_group": "C2/m", "property": "infrared spectrum", "method": {"name": "r²SCAN, from the harmonic vibrations at Γ and the Born charges", "program": "dft", "known_error": "In our tests of r²SCAN on 200 measured infrared and Raman lines of 41 crystals, half of the frequencies were within 1.6% and nine in ten within 7%, soft ones worst, but no intensity was compared with a measurement."}, "notes": ["By symmetry, the optical modes are 12Ag + 9Bg, seen in Raman spectra alone; and 9Au + 12Bu, seen in infrared spectra alone.", "Only a few kinds of bond are examined in naming a mode's motion, so it may also stretch others.", "The lines are at their harmonic, transverse frequencies. Stability away from Γ wasn't calculated. Intensities are areas, averaged over directions and for a mole of the formula as it's written. A relative one has the largest as 100, and is null where symmetry forbids the line. Brackets give the direction of the field that is absorbed. Only the main shares of the kinetic energy are given.", "The values leave out spin–orbit coupling.", "The remaining notes are on the crystal's structure and ground state.", "The gap in r²SCAN is typically 20 to 30% too narrow, by our tests."], "caution": "Some of these results are doubtful; see the notes after them.", "values": {"infrared_active_lines": 21, "strongest_line_cm-1": 869, "its_intensity_km_per_mol": 1988, "total_intensity_km_per_mol": 11177, "highest_polar_longitudinal_frequency_cm-1": 1142, "lines": [{"frequency_cm-1": 44, "symmetry": "Au (∥ b)", "relative_intensity": 0, "raman_active": false, "kinetic_energy": "Hg 99%"}, {"frequency_cm-1": 45, "symmetry": "Bg", "relative_intensity": null, "raman_active": true, "kinetic_energy": "Hg 94%"}, {"frequency_cm-1": 48, "symmetry": "Bg", "relative_intensity": null, "raman_active": true, "kinetic_energy": "Hg 98%"}, {"frequency_cm-1": 52, "symmetry": "Ag", "relative_intensity": null, "raman_active": true, "kinetic_energy": "Hg 99%"}, {"frequency_cm-1": 52, "symmetry": "Bu (⊥ b)", "relative_intensity": 0, "raman_active": false, "kinetic_energy": "Hg 91%"}, {"frequency_cm-1": 53, "symmetry": "Au (∥ b)", "relative_intensity": 0, "raman_active": false, "kinetic_energy": "Hg 97%"}, {"frequency_cm-1": 57, "symmetry": "Bg", "relative_intensity": null, "raman_active": true, "kinetic_energy": "Hg 100%"}, {"frequency_cm-1": 59, "symmetry": "Bu (⊥ b)", "relative_intensity": 0, "raman_active": false, "kinetic_energy": "Hg 95%"}, {"frequency_cm-1": 60, "symmetry": "Ag", "relative_intensity": null, "raman_active": true, "kinetic_energy": "Hg 99%"}, {"frequency_cm-1": 71, "symmetry": "Ag", "relative_intensity": null, "raman_active": true, "kinetic_energy": "Hg 99%"}, {"frequency_cm-1": 73, "symmetry": "Bu (⊥ b)", "relative_intensity": 0, "raman_active": false, "kinetic_energy": "Hg 96%"}, {"frequency_cm-1": 85, "symmetry": "Bg", "relative_intensity": null, "raman_active": true, "kinetic_energy": "Hg 82%, O 18%"}, {"frequency_cm-1": 106, "symmetry": "Au (∥ b)", "relative_intensity": 15, "raman_active": false, "kinetic_energy": "O 63%, Si 22%", "motion": "shifts Si₂O₇ groups"}, {"frequency_cm-1": 106, "symmetry": "Bg", "relative_intensity": null, "raman_active": true, "kinetic_energy": "O 74%, Hg 22%", "motion": "turns Si₂O₇ groups"}, {"frequency_cm-1": 136, "symmetry": "Bu (⊥ b)", "relative_intensity": 18, "raman_active": false, "kinetic_energy": "O 58%, Si 21%, Hg 21%", "motion": "shifts Si₂O₇ groups"}, {"frequency_cm-1": 145, "symmetry": "Au (∥ b)", "relative_intensity": 0, "raman_active": false, "kinetic_energy": "O 62%, Hg 38%", "motion": "bends Si₂O₇ groups"}, {"frequency_cm-1": 177, "symmetry": "Ag", "relative_intensity": null, "raman_active": true, "kinetic_energy": "Hg 82%, O 16%"}, {"frequency_cm-1": 192, "symmetry": "Au (∥ b)", "relative_intensity": 3, "raman_active": false, "kinetic_energy": "O 54%, Hg 46%"}, {"frequency_cm-1": 195, "symmetry": "Ag", "relative_intensity": null, "raman_active": true, "kinetic_energy": "Hg 52%, O 34%"}, {"frequency_cm-1": 196, "symmetry": "Bg", "relative_intensity": null, "raman_active": true, "kinetic_energy": "O 75%, Si 23%", "motion": "turns Si₂O₇ groups"}, {"frequency_cm-1": 198, "symmetry": "Ag", "relative_intensity": null, "raman_active": true, "kinetic_energy": "Hg 56%, O 31%"}, {"frequency_cm-1": 227, "symmetry": "Bu (⊥ b)", "relative_intensity": 1, "raman_active": false, "kinetic_energy": "O 94%", "motion": "bends Si₂O₇ groups"}, {"frequency_cm-1": 257, "symmetry": "Au (∥ b)", "relative_intensity": 2, "raman_active": false, "kinetic_energy": "O 86%", "motion": "bends Si₂O₇ groups"}, {"frequency_cm-1": 274, "symmetry": "Bu (⊥ b)", "relative_intensity": 34, "raman_active": false, "kinetic_energy": "Si 47%, O 41%", "motion": "shifts Si₂O₇ groups"}, {"frequency_cm-1": 370, "symmetry": "Bu (⊥ b)", "relative_intensity": 5, "raman_active": false, "kinetic_energy": "O 92%", "motion": "bends Si₂O₇ groups"}, {"frequency_cm-1": 390, "symmetry": "Ag", "relative_intensity": null, "raman_active": true, "kinetic_energy": "O 92%", "motion": "bends Si₂O₇ groups"}, {"frequency_cm-1": 390, "symmetry": "Au (∥ b)", "relative_intensity": 5, "raman_active": false, "kinetic_energy": "O 90%", "motion": "bends Si₂O₇ groups"}, {"frequency_cm-1": 404, "symmetry": "Bg", "relative_intensity": null, "raman_active": true, "kinetic_energy": "O 98%", "motion": "bends Si₂O₇ groups"}, {"frequency_cm-1": 431, "symmetry": "Ag", "relative_intensity": null, "raman_active": true, "kinetic_energy": "O 87%", "motion": "bends Si₂O₇ groups"}, {"frequency_cm-1": 469, "symmetry": "Bg", "relative_intensity": null, "raman_active": true, "kinetic_energy": "O 68%, Si 30%", "motion": "bends Si₂O₇ groups"}, {"frequency_cm-1": 479, "symmetry": "Ag", "relative_intensity": null, "raman_active": true, "kinetic_energy": "O 72%, Si 24%", "motion": "bends Si₂O₇ groups"}, {"frequency_cm-1": 486, "symmetry": "Bu (⊥ b)", "relative_intensity": 96, "raman_active": false, "kinetic_energy": "O 78%, Si 21%", "motion": "bends Si₂O₇ groups"}, {"frequency_cm-1": 499, "symmetry": "Bu (⊥ b)", "relative_intensity": 24, "raman_active": false, "kinetic_energy": "O 75%, Si 23%", "motion": "bends Si₂O₇ groups"}, {"frequency_cm-1": 501, "symmetry": "Au (∥ b)", "relative_intensity": 16, "raman_active": false, "kinetic_energy": "O 77%, Si 20%", "motion": "bends Si₂O₇ groups"}, {"frequency_cm-1": 637, "symmetry": "Ag", "relative_intensity": null, "raman_active": true, "kinetic_energy": "Si 59%, O 40%", "motion": "stretches Si–O symmetrically"}, {"frequency_cm-1": 802, "symmetry": "Bu (⊥ b)", "relative_intensity": 67, "raman_active": false, "kinetic_energy": "O 87%", "motion": "stretches Si–O symmetrically"}, {"frequency_cm-1": 848, "symmetry": "Ag", "relative_intensity": null, "raman_active": true, "kinetic_energy": "O 58%, Si 42%", "motion": "stretches Si–O antisymmetrically"}, {"frequency_cm-1": 857, "symmetry": "Bu (⊥ b)", "relative_intensity": 98, "raman_active": false, "kinetic_energy": "O 60%, Si 40%", "motion": "stretches Si–O antisymmetrically"}, {"frequency_cm-1": 869, "symmetry": "Au (∥ b)", "relative_intensity": 100, "raman_active": false, "kinetic_energy": "O 57%, Si 43%", "motion": "stretches Si–O antisymmetrically"}, {"frequency_cm-1": 890, "symmetry": "Bg", "relative_intensity": null, "raman_active": true, "kinetic_energy": "O 59%, Si 41%", "motion": "stretches Si–O antisymmetrically"}, {"frequency_cm-1": 902, "symmetry": "Ag", "relative_intensity": null, "raman_active": true, "kinetic_energy": "O 69%, Si 31%", "motion": "stretches Si–O symmetrically"}, {"frequency_cm-1": 1120, "symmetry": "Bu (⊥ b)", "relative_intensity": 75, "raman_active": false, "kinetic_energy": "O 84%, Si 16%", "motion": "stretches Si–O antisymmetrically"}]}, "structure": {"cell": {"a": 11.818, "b": 7.634, "c": 6.1, "beta": 111.57}, "sites": [["Hg", "4i", 0.3853, 0, 0.9528], ["Hg", "8j", 0.116, 0.26, 0.5831], ["Si", "4i", 0.1474, 0, 0.1031], ["O", "2a", 0, 0, 0], ["O", "4i", 0.1944, 0, 0.8805], ["O", "8j", 0.1937, 0.1766, 0.262]], "relaxed_in": "r²SCAN", "starting_structure": "a measured one from the Crystallography Open Database"}, "ground_state": {"method": "r²SCAN", "program": "dft", "energy_above_hull_meV_per_atom": 0, "magnetic_order": "none"}, "notes_on_the_results": {"notes": ["The second strongest line, at 857 cm⁻¹, is 98% as strong as the strongest, so a small error could make them change places.", "The Born charges, as means over directions and each element's atoms, are 1.55 for Hg, 3.67 for Si and −2.38 for O. A line's dipole needn't follow from the mean Born charges, since their principal values run from 0.73 to 2.50 for Hg and from −4.74 to −1.35 for O."]}, "run_times": {"this_property": ["r²SCAN DFPT Γ-point phonons, permittivity and Born charges with their ground state (15 atoms, 60 k-points, further k-points of its own for the field's response): 45 s on 16 vCPUs (AMD EPYC)."]}}